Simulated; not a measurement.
{"formula": "La2MgPt2Zn3", "space_group": "Cm", "property": "surface energy and work function", "of": {"face": "(0 0 1)", "terminations": ["Zn, with LaPt at 1.61 Å beneath it as cut", "Mg, with LaPt at 1.60 Å beneath it as cut"]}, "method": {"name": "r²SCAN on a slab", "program": "dft", "known_error": "In our r²SCAN tests, work functions were 0.2 eV too low on average and up to 0.7 (37 faces of 16 crystals), and five elements' mean surface energies within 21% of measurement; compounds' are untested."}, "notes": ["The surface stress is rough: in our test on one face of a metal, it went from 0.8 to 1.9 N/m with the mesh and the thickness.", "The slab's two sides differ, so its energy and stress are their means, and any pair of numbers is in the order of the terminations.", "The slab is bare and stoichiometric. A learned potential (PET-OMat) chose its cut and starting positions, from which r²SCAN relaxed it, with its middle held. A reconstruction may have been missed, and no other thickness was tried.", "The values leave out spin–orbit coupling."], "structure": {"cell": {"a": 10.156, "b": 4.228, "c": 7.792, "beta": 90.8}, "sites": [["La", "2a", 0, 0, 0], ["La", "2a", 0.1301, 0, 0.522], ["Mg", "2a", 0.4068, 0, 0.3138], ["Pt", "2a", 0.2821, 0, 0.004], ["Pt", "2a", 0.8451, 0, 0.5169], ["Zn", "2a", 0.414, 0, 0.7075], ["Zn", "2a", 0.7148, 0, 0.2086], ["Zn", "2a", 0.7163, 0, 0.817]], "relaxed_in": "r²SCAN", "starting_structure": "a calculated one from the Open Quantum Materials Database", "slab": {"atoms": 16, "thickness_A": 15.6, "surface_cell": {"a": 4.23, "b": 5.5, "gamma": 112.6}}}, "values": {"mean_surface_energy_J_per_m2": 1.02, "work_function_eV": [3.85, 3.12], "mean_tensile_surface_stress_averaged_over_directions_N_per_m": 0.9, "outer_atoms_move_out_from_slab_middle_A": [{"Zn": -0.29}, {"Mg": 0.02}]}, "ground_state": {"method": "r²SCAN", "program": "dft", "energy_above_hull_meV_per_atom": 24, "magnetic_order": "none"}, "notes_on_the_results": {"notes": ["The cut breaks 14.0 Mg–Zn (2.98 to 3.25 Å), 9.3 La–Mg (3.38 Å), 9.3 La–Zn (3.35 Å), 4.7 Mg–Pt (2.71 Å) and 4.7 Pt–Zn (2.73 Å) bonds per nm², for the two new faces together.", "Another cut of this face gives 1.09 J/m², as the mean of its two sides."]}, "run_times": {"this_property": ["The learned potential PET-OMat, first guess at the structure, which DFT may not use (8 atoms): 10 s on 4 vCPUs (AMD EPYC).", "The learned potential PET-OMat, screening and relaxations of candidate slabs, 3 runs (at most 112 atoms): from 30 s (1 face) to 3.3 min (13 faces) on 16 vCPUs, summing to 4.8 min.", "r²SCAN relaxation in a fixed cell, 5 runs (cell with vacuum): from 71 s (16 atoms, 81 k-points, 4 steps) to 6.0 min (48 atoms, 27 k-points, 6 steps) on 16 vCPUs (Intel Xeon), summing to 13 min.", "r²SCAN single point, 10 runs: from 35 s (16 atoms, 169 k-points, cell with vacuum) to 7.8 min (48 atoms, 52 k-points, cell with vacuum) on 16 vCPUs (Intel Xeon), summing to 24 min.", "Together these used 11 vCPU-hours.", "These runs were for 5 cuts of its faces together."]}}